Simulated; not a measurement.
{"formula": "AlSiTe3", "space_group": "P-31m", "property": "lattice thermal conductivity", "of": {"temperature_K": 600}, "method": {"name": "the phonons' Boltzmann equation with three-phonon, four-phonon and isotope scattering, and wave-like tunnelling between branches, on forces from r²SCAN+rVV10", "program": "The DFT code, phono3py 4.13 and FourPhonon 1.3, with our own scripts for the force constants", "known_error": "In our test of r²SCAN+rVV10 near 300 K on 14 crystals of layers or chains, and none of molecules, it was typically a factor of 1.4 from the measured value, and mostly too high."}, "notes": ["The crystal is taken as perfectly ordered, and any mixing of its elements on one kind of site, as in a solid solution, would usually lower the conductivity, and greatly if their masses differ widely.", "The conductivity is a mean over directions, for the perfect lattice as it is at 0 K, whether or not that survives to this temperature.", "The force constants were fitted to the forces in 96 randomly displaced supercells, with Born charges found by perturbation theory with r²SCAN.", "Across weak bonds the value is the least sure: in three layered crystals, other random supercells moved it by 11 to 24%, and the ratio of the best direction to the worst by up to 37%.", "The strongest bonds set the cubic forces' share, which says little of a loosely held atom.", "The carriers' medians are weighted by the heat that each mode carries, and that of the free path needn't be the product of the other two. These medians follow whichever modes still carry the heat, so more scattering can raise them.", "The carriers' speed along a direction is only its part that way, and the figures that name no direction are of the mean.", "Branches are counted from the lowest at each wavevector.", "The phonons' mesh has 1,089 wavevectors, and a listed mode's share of the heat is that of all its equivalent wavevectors together. The modes nearest Γ also stand for the longer waves that the mesh misses, so their shares, and those of the lowest frequencies, depend on the mesh.", "Tunnelling between branches is in the conductivity, and is left out of the shares of the heat and of the medians.", "Wavevectors q are in the reciprocal axes of the conventional cell.", "The values leave out spin–orbit coupling.", "The remaining notes are on the crystal's structure and ground state.", "The gap in r²SCAN+rVV10 is typically 20 to 30% too narrow, by our tests.", "With spin–orbit coupling a gap in r²SCAN+rVV10 is usually too narrow, so it needn't be nearer the real one than the gap without."], "caution": "Some of these results are doubtful; see the notes after them.", "structure": {"cell": {"a": 6.863, "c": 7.15}, "sites": [["Al", "2c", "1/3", "2/3", 0], ["Si", "2e", 0, 0, 0.1595], ["Te", "6k", 0.3541, 0, 0.2475]], "relaxed_in": "r²SCAN+rVV10", "starting_structure": "a calculated one from the Materials Project"}, "values": {"conductivity_W_per_m_K": 2.3, "conductivity_by_axis_W_per_m_K": {"a": 3.1, "b": 3.1, "c": 0.56}, "isotopically_pure_conductivity_W_per_m_K": 2.3, "conductivity_in_100_nm_grains_W_per_m_K": 1.8, "conductivity_by_axis_within_one_100_nm_grain_W_per_m_K": {"a": 2.5, "b": 2.5, "c": 0.36}, "frequency_below_which_heat_is_carried_in_100_nm_grains_cm-1": {"50%": 52, "90%": 86}, "percent_of_heat_by_the_lowest_three_branches_in_100_nm_grains": 71, "lattice_thermal_diffusivity_mm2_per_s": 1.6, "isochoric_heat_capacity_MJ_per_m3_K": 1.39, "heat_carriers": {"median_free_path_nm": 26, "median_speed_km_per_s": 2.1, "median_lifetime_ps": 8.8, "percent_of_heat_capacity_that_carries_half_the_heat": 1.7}, "heat_carriers_along_the_best_direction": {"median_speed_km_per_s": 1.7, "median_lifetime_ps": 8.3, "percent_of_heat_capacity_that_carries_half_the_heat": 1.2}, "heat_carriers_along_the_worst_direction": {"median_speed_km_per_s": 1.3, "median_lifetime_ps": 25, "percent_of_heat_capacity_that_carries_half_the_heat": 0.12}, "frequency_below_which_heat_is_carried_cm-1": {"50%": 45, "90%": 80}, "percent_of_heat_by_frequency_cm-1": {"0 to 20": 12, "20 to 30": 22, "30 to 40": 10, "40 to 50": 13, "50 to 60": 15, "60 to 70": 9, "70 to 80": 10, "80 to 90": 3, "90 to 100": 3, "over 100": 4}, "percent_of_heat_by_branch": {"1": 16, "2": 23, "3": 37, "4": 6, "5": 3, "6": 4, "7 to 30": 11}, "modes_that_carry_the_most_heat": [{"branch": 3, "at": "q = (1/11, 0, 1/9)", "equivalent_wavevectors": 12, "frequency_cm-1": 24, "speed_km_per_s": 4.1, "lifetime_ps": 23, "percent_of_heat": 4.6}, {"branch": 3, "at": "q = (1/11, 0, 0)", "equivalent_wavevectors": 6, "frequency_cm-1": 23, "speed_km_per_s": 4.4, "lifetime_ps": 24, "percent_of_heat": 3.0}, {"branch": 2, "at": "q = (1/11, 0, 1/9)", "equivalent_wavevectors": 12, "frequency_cm-1": 15, "speed_km_per_s": 2.5, "lifetime_ps": 31, "percent_of_heat": 2.4}, {"branch": 1, "at": "q = (1/11, 0, 1/9)", "equivalent_wavevectors": 12, "frequency_cm-1": 13, "speed_km_per_s": 1.9, "lifetime_ps": 51, "percent_of_heat": 2.2}, {"branch": 3, "at": "q = (1/11, 0, 2/9)", "equivalent_wavevectors": 12, "frequency_cm-1": 27, "speed_km_per_s": 3.1, "lifetime_ps": 20, "percent_of_heat": 1.8}, {"branch": 2, "at": "q = (1/11, 0, 0)", "equivalent_wavevectors": 6, "frequency_cm-1": 14, "speed_km_per_s": 2.7, "lifetime_ps": 37, "percent_of_heat": 1.8}, {"branch": 2, "at": "q = (1/11, 0, 4/9)", "equivalent_wavevectors": 12, "frequency_cm-1": 29, "speed_km_per_s": 3.2, "lifetime_ps": 16, "percent_of_heat": 1.4}, {"branch": 2, "at": "q = (1/11, 0, 1/3)", "equivalent_wavevectors": 12, "frequency_cm-1": 27, "speed_km_per_s": 2.8, "lifetime_ps": 17, "percent_of_heat": 1.2}], "heat_capacity_weighted_anharmonic_linewidth_percent_of_frequency": 4.5, "cubic_forces_at_classical_thermal_displacements_percent_of_harmonic": 24, "four_phonon_percent_of_heat_carrying_phonons_scattering": 13, "tunnelling_percent_of_conductivity": 8}, "ground_state": {"method": "r²SCAN+rVV10", "program": "dft", "energy_above_hull_meV_per_atom": 0, "magnetic_order": "none"}, "notes_on_the_results": {"notes": ["The conductivity would be 16% higher without four-phonon scattering, and 3% lower in the relaxation-time approximation.", "Our own correction for the longest sound waves, which phono3py's mesh samples poorly, gives 7% of the conductivity.", "The grains' walls are taken to scatter every phonon. The conductivity in grains includes 0.17 W/(m K) of tunnelling, which was calculated again with the walls' scattering added to the modes' widths. The values by axis within one grain include tunnelling.", "Tunnelling isn't calculated again for the mean values without four-phonon scattering and with one isotope of each element, but is held at 0.17 W/(m K).", "By the fitted force constants, the lowest optical mode at Γ is 69 cm⁻¹, moving the atoms mostly perpendicular to c, with 90% of its kinetic energy on Te and 10% on Al; and the lowest mode of the waves that double the cell, at A, is 18 cm⁻¹, moving the atoms mostly perpendicular to c, with 87% of its kinetic energy on Te. Under 40 cm⁻¹ the fit can be off by tens of cm⁻¹, and can hide a weak instability. A mode can be low because its atoms are heavy, so these shares needn't show which atom is held most loosely.", "At 600 K its phonons are strongly damped. Heat then also shifts their frequencies, which is left out, and can change the value by a third or more.", "A separate calculation of its harmonic spectrum, by frozen waves, found no imaginary mode at its own wavevectors."]}, "run_times": {"this_property": ["Drawing of randomly displaced supercells: 1 s on 4 vCPUs (AMD EPYC).", "r²SCAN+rVV10 single point, 100 runs: from 7 s (30 atoms, 2×2×2 k-mesh) to 21 s (50 atoms, 12 k-points) on 16 vCPUs (AMD EPYC), summing to 22 min.", "r²SCAN DFPT permittivity and Born charges with their ground state (10 atoms, 4×4×4 k-mesh, 6×6×6 k-mesh for the density and further k-points of its own for the field's response): 54 s on 16 vCPUs (AMD EPYC).", "phono3py and FourPhonon, phonon Boltzmann transport with three-phonon scattering and randomly sampled four-phonon processes, after a fit of force constants to given forces (10 atoms, 1,089 three-phonon q-points): 6.1 min on 16 vCPUs (AMD EPYC).", "Together these used 7.6 vCPU-hours."]}}